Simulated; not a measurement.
{"formula": "RuIrB2", "space_group": "P-6m2", "property": "Bader charges", "method": {"name": "r²SCAN, with Bader's analysis of the density", "program": "our DFT code", "known_error": "In our tests on over 100 crystals, our DFT code's and VASP's mean charges of an element differed by 0.01 e in the median, and by about 0.3 e at most, in perchlorates, where our DFT code's match a calculation with all the electrons."}, "notes": ["A Bader charge is not an oxidation state: in a salt it's usually smaller, and in an alloy it also counts how the atoms share the space.", "Our own script averages the atoms' charges, and gives any maximum of the density on a bond between two like atoms of a non-metal or metalloid to those atoms.", "Electrons between the atoms, as in an electride, count as an atom's unless the density has a maximum there.", "The values leave out spin–orbit coupling."], "structure": {"cell": {"a": 2.934, "c": 5.555}, "sites": [["Ru", "1a", 0, 0, 0], ["Ir", "1b", 0, 0, 0.5], ["B", "2h", "1/3", "2/3", 0.2472]], "relaxed_in": "r²SCAN", "starting_structure": "a calculated one from the Alexandria database"}, "values": {"mean_charges_e": {"Ru": 0.05, "Ir": -0.3, "B": 0.13}, "mean_basin_volumes_Å3": {"Ru": 13.3, "Ir": 14.9, "B": 6.7}}, "ground_state": {"method": "r²SCAN", "program": "our DFT code", "energy_above_hull_meV_per_atom": 21, "magnetic_order": "none"}, "run_times": {"this_property": ["Our DFT code, r²SCAN single point with Bader charges (4 atoms, 6,348 k-points): 22 s on 4 vCPUs (AMD EPYC)."]}}